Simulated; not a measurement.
{"formula": "Ca4PdAgAu2", "space_group": "R-3m", "property": "relaxed structure and formation energy", "method": {"name": "r²SCAN", "program": "dft", "known_error": "On alloys and other crystals with few anions or none in our tests, it missed measured formation enthalpies by 0.05 eV per atom and volumes by 1.5% on average. Its competing phases and elements may have used any of our builds. Put on one zero, their energies agreed within 0.13 meV per atom in nine of ten, but about one magnetic run in fifty ended in another state."}, "notes": ["A learned potential took the relaxation's first steps, and DFT finished it. No distortion of lower symmetry was looked for, except any that an order of spins or orbitals brings, so the crystal may be unstable against one.", "The values with spin–orbit coupling rest on a further run, with no atom moved. All the others leave it out.", "The hull is built from a list of measured and predicted phases of these elements, in the same method. Most of those were relaxed by a learned potential and then loosely by DFT, which in a few left the potential's cell as it was.", "In our tests the cohesive energies of 22 transition metals missed by 0.4 eV per atom on average, and a compound carries its elements' errors in proportion.", "The states at the Fermi level are averaged over about 0.1 eV.", "A label such as Ca1 counts that element's sites, in the structure's order.", "Our list of phases has no other structure of this formula, so none was compared."], "structure": {"cell": {"a": 5.097, "c": 24.852}, "sites": [["Ca", "6c", 0, 0, 0.1217], ["Ca", "6c", 0, 0, 0.3719], ["Pd", "3a", 0, 0, 0], ["Ag", "3b", 0, 0, 0.5], ["Au", "6c", 0, 0, 0.2481]], "relaxed_in": "r²SCAN", "before_relaxation": {"source": "a calculated one from the Alexandria database", "space_group": "R-3m", "cell": {"a": 5.145, "c": 25.097}, "sites": [["Ca", "6c", 0, 0, 0.1215], ["Ca", "6c", 0, 0, 0.3717], ["Pd", "3a", 0, 0, 0], ["Ag", "3b", 0, 0, 0.5], ["Au", "6c", 0, 0, 0.2478]]}}, "values": {"formation_energy_eV_per_atom": -0.648, "energy_above_hull_meV_per_atom": 38, "cohesive_energy_eV_per_atom": 3.42, "band_gap_eV": 0.0, "states_at_fermi_level_per_eV_per_atom": 0.69, "unenhanced_sommerfeld_coefficient_mJ_per_K2_per_mol_of_atoms": 1.63, "density_g_per_cm3": 6.85, "volume_Å3_per_atom": 23.3, "magnetic_order": "none", "formation_energy_with_spin_orbit_eV_per_atom": -0.648, "band_gap_with_spin_orbit_eV": 0.0, "states_at_fermi_level_with_spin_orbit_per_eV_per_atom": 0.69, "dimensions_of_bonding": 3, "is_polar": false, "nearest_neighbours_Å": {"Ca–Pd": 3.03, "Ca–Au": 3.08, "Ca–Ag": 3.15}, "neighbours": {"Ca1": "1 Pd at 3.03 Å, 4 Au (3 at 3.08 and 1 at 3.14 Å), 3 Ag at 3.15 Å and 6 Ca (3 at 3.60 and 3 at 3.69 Å)", "Ca2": "4 Au (1 at 3.08 and 3 at 3.16 Å), 3 Pd at 3.10 Å, 1 Ag at 3.18 Å and 6 Ca (3 at 3.51 and 3 at 3.60 Å)", "Pd": "8 Ca (2 at 3.03 and 6 at 3.10 Å) and 6 Au at 3.63 Å", "Ag": "8 Ca (6 at 3.15 and 2 at 3.18 Å) and 6 Au at 3.57 Å", "Au": "8 Ca (4 at 3.08, 1 at 3.14 and 3 at 3.16 Å), 3 Ag at 3.57 Å and 3 Pd at 3.63 Å"}, "lowest_mixture_of_other_formulas": [{"formula": "Ca2AgAu", "space_group": "Pmc2_1", "share_of_atoms": 0.5, "formation_energy_eV_per_atom": -0.586, "structure_is_from": "OQMD"}, {"formula": "Ca2PdAu", "space_group": "P2_1/m", "share_of_atoms": 0.5, "formation_energy_eV_per_atom": -0.785, "structure_is_from": "Alexandria"}], "energy_above_that_mixture_meV_per_atom": 38}, "notes_on_the_results": {"notes": ["The formation energy is relative to fcc Ca, fcc Pd (ferromagnetic in r²SCAN, unlike the real metal; the moments lower that metal by about 10 meV per Pd atom), fcc Ag and fcc Au.", "No lower state came from starting with parallel or opposed spins."]}, "run_times": {"relaxation_and_ground_state": ["The learned potential PET-MAD, first guess at the structure, which DFT may not use (8 atoms): 15 s on 4 vCPUs (AMD EPYC).", "r²SCAN single point, 11 runs: from 9 s (8 atoms, 49 k-points, spin-polarised) to 30 s (16 atoms, 98 k-points, spin-polarised, light settings) on 4 vCPUs (AMD EPYC), summing to 3.0 min.", "r²SCAN relaxation (8 atoms, 242 k-points, 4 steps): 8 s on 16 vCPUs (AMD EPYC).", "r²SCAN single point with band energies (8 atoms, 256 k-points, bands at 150 k-points): 14 s on 16 vCPUs (AMD EPYC).", "r²SCAN single point with density of states (8 atoms, 108 k-points, 864-point k-mesh for the density of states): 21 s on 4 vCPUs (AMD EPYC).", "r²SCAN+SOC single point with density of states (8 atoms, 108 k-points, 864-point k-mesh for the density of states): 24 s on 16 vCPUs (AMD EPYC).", "Together these used 27 vCPU-minutes."]}}